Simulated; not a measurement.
{"series": "Loss of nPr from Zn(nPr)Z as a radical, in the gas", "what_changes": "the ligand Z, which stays", "about": "These values are gathered from the members' own records, and the series may have further members that aren't given here. A pair of members is compared in the methods that have both. The methods disagree on it if two put it in opposite orders, each by more than any stated margin, and it's otherwise too close to tell if one is within that margin. Signs are counted likewise. A percentage is null where the mean size is within the margin. Agreement between methods doesn't show that they're right.", "quantities": [{"quantity": "the reaction's enthalpy at 298 K, in kJ/mol", "methods_and_checks": ["Single points, in Gaussian bases, on PBE0-D3(BJ) structures, with shared vibrational and spin–orbit terms. CCSD(T) is in a triple-zeta basis, with MP2's correction to quadruple zeta. A member may never have been made. The check that follows covers only the members that are marked as within it. On 36 measured main-group bond enthalpies (nearly all to H, halogens or alkyls, and none of them to Ga or In), ωB97M-V is off by a mean of 10 kJ/mol (3.1%), and passes the marks that were set beforehand."], "members": [{"member": "ZnH(nPr) (Z = H)", "note": "Bonds like this one missed the check: ωB97M-V puts the first bonds of ZnEt2, CdMe2 and HgMe2 15 to 26% over their measured values, and CCSD(T) is high too.", "ωB97M-V": 285.9, "PBE0-D3(BJ)": 271.5, "r²SCAN-D4": 262.5, "ωB97M(2)": 293.0, "CCSD(T)": 304.1}, {"member": "ZnMe(nPr) (Z = Me)", "note": "Bonds like this one missed the check: ωB97M-V puts the first bonds of ZnEt2, CdMe2 and HgMe2 15 to 26% over their measured values, and CCSD(T) is high too.", "ωB97M-V": 285.8, "PBE0-D3(BJ)": 271.5, "r²SCAN-D4": 262.8, "ωB97M(2)": 293.6, "CCSD(T)": 301.9}, {"member": "Zn(nPr)2 (Z = nPr, propyl)", "note": "Bonds like this one missed the check: ωB97M-V puts the first bonds of ZnEt2, CdMe2 and HgMe2 15 to 26% over their measured values, and CCSD(T) is high too.", "ωB97M-V": 282.4, "PBE0-D3(BJ)": 267.1, "r²SCAN-D4": 257.7, "ωB97M(2)": 290.3, "CCSD(T)": 297.9}, {"member": "Zn(nPr)Cl (Z = Cl)", "note": "Bonds like this one missed the check: ωB97M-V puts the first bonds of ZnEt2, CdMe2 and HgMe2 15 to 26% over their measured values, and CCSD(T) is high too.", "ωB97M-V": 294.1, "PBE0-D3(BJ)": 280.5, "r²SCAN-D4": 272.8, "ωB97M(2)": 300.2, "CCSD(T)": 312.4}], "agreement": {"margin": 4.0, "all methods": {"on_each_member's_sign": {"agree": 4, "disagree": 0}, "on_each_pair's_order": {"agree": 3, "disagree": 0, "too_close_to_tell": 3}}, "PBE0-D3(BJ) against ωB97M-V": {"on_each_member's_sign": {"agree": 4, "disagree": 0}, "on_each_pair's_order": {"agree": 3, "disagree": 0, "too_close_to_tell": 3}, "mean_difference": -14.4, "mean_absolute_difference_as_percent_of_the_mean_size": 5.0, "mean_absolute_difference_in_changes_between_members_as_percent_of_their_mean_size": 14.8}, "r²SCAN-D4 against ωB97M-V": {"on_each_member's_sign": {"agree": 4, "disagree": 0}, "on_each_pair's_order": {"agree": 3, "disagree": 0, "too_close_to_tell": 3}, "mean_difference": -23.1, "mean_absolute_difference_as_percent_of_the_mean_size": 8.0, "mean_absolute_difference_in_changes_between_members_as_percent_of_their_mean_size": 30.1}, "ωB97M(2) against ωB97M-V": {"on_each_member's_sign": {"agree": 4, "disagree": 0}, "on_each_pair's_order": {"agree": 3, "disagree": 0, "too_close_to_tell": 3}, "mean_difference": 7.23, "mean_absolute_difference_as_percent_of_the_mean_size": 2.5, "mean_absolute_difference_in_changes_between_members_as_percent_of_their_mean_size": 17.3}, "CCSD(T) against ωB97M-V": {"on_each_member's_sign": {"agree": 4, "disagree": 0}, "on_each_pair's_order": {"agree": 3, "disagree": 0, "too_close_to_tell": 3}, "mean_difference": 17.0, "mean_absolute_difference_as_percent_of_the_mean_size": 5.9, "mean_absolute_difference_in_changes_between_members_as_percent_of_their_mean_size": 29.8}}}, {"quantity": "the length of the bond that breaks, in Å", "methods_and_checks": ["Relaxed in PBE0-D3(BJ), in the DFT code. On 33 measured gas-phase bond lengths, PBE0-D3(BJ) is off by a mean of 0.009 Å (0.5%), and passes the marks that were set beforehand."], "members": [{"member": "ZnH(nPr) (Z = H)", "PBE0-D3(BJ)": 1.942}, {"member": "ZnMe(nPr) (Z = Me)", "PBE0-D3(BJ)": 1.942}, {"member": "Zn(nPr)2 (Z = nPr, propyl)", "PBE0-D3(BJ)": 1.944}, {"member": "Zn(nPr)Cl (Z = Cl)", "PBE0-D3(BJ)": 1.927}]}]}